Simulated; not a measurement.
{"formula": "MgInGe", "space_group": "P-62m", "property": "plasma frequency and Fermi velocity", "method": {"name": "r²SCAN", "program": "The DFT code and BoltzTraP2 26.3.1", "known_error": "In our tests on 28 metals, its plasma frequencies missed the measured ones by 13% in the median and were mostly too high, most of all in the magnets Fe and FeSn, at 1.7 and 2.6 times the measured."}, "notes": ["BoltzTraP2 interpolated the bands from 592 irreducible k-points. The sums over the Fermi surface are at 300 K, without spin–orbit coupling. The plasma frequency is Drude's, unscreened. All electrons are taken to have one mean free path λ, which isn't calculated. Correlations that make electrons heavier are left out."], "structure": {"cell": {"a": 7.277, "c": 4.248}, "sites": [["Mg", "3f", 0.2585, 0, 0], ["In", "3g", 0.5877, 0, 0.5], ["Ge", "1b", 0, 0, 0.5], ["Ge", "2c", "1/3", "2/3", 0]], "relaxed_in": "r²SCAN", "starting_structure": "a calculated one from the Alexandria database"}, "values": {"plasma_frequency_eV": 5.2, "rms_fermi_velocity_1e5_m_per_s": 8.64, "resistivity_times_mean_free_path_1e-16_ohm_m2": 16.6, "lowest_plasma_frequency_eV": 4.31, "highest_plasma_frequency_eV": 6.62, "resistivity_times_mean_free_path_along_best_axis_1e-16_ohm_m2": 10.6, "resistivity_times_mean_free_path_along_worst_axis_1e-16_ohm_m2": 23.1}, "ground_state": {"method": "r²SCAN", "program": "dft", "energy_above_hull_meV_per_atom": 109, "magnetic_order": "none"}, "notes_on_the_results": {"notes": ["The plasma frequency is 4.31 eV in the ab plane and 6.62 along c, with a root mean square of 5.20. On their own k-mesh, these sums have 0.30 states per eV and atom at the Fermi level.", "The resistivity times λ is 23.1 × 10⁻¹⁶ Ω m² in the ab plane and 10.6 along c, with a harmonic mean of 16.6."]}, "run_times": {"this_property": ["r²SCAN single point with band energies (9 atoms, 324 k-points, bands at 48 k-points): 33 s on 4 vCPUs (Intel Xeon).", "r²SCAN single point with band energies, 6 runs (9 atoms, 324 k-points): from 11 s (bands at 108 k-points) to 27 s (bands at 592 k-points) on 16 vCPUs, summing to 1.8 min.", "BoltzTraP2, band interpolation and Boltzmann transport, 4 runs (9 atoms): from 7 s (4 bands, 48 irreducible k-points) to 14 s (5 bands, 592 irreducible k-points) on 4 vCPUs (Intel Xeon), summing to 44 s.", "Together these used 33 vCPU-minutes."]}}